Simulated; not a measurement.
{"material": "amorphous Si₅₃Mg₃₁Sr₁₆ oxide", "nominal_atomic_percent": {"Mg": 12.25, "O": 60.47, "Si": 20.95, "Sr": 6.32}, "how_its_cells_were_made": "The learned potential PET-MAD-S 1.6 cooled 6 melts of about 100 atoms (starting temperature 3700 to 4400 K) at 82 to 97 K/ps, with its pressure corrected to DFT's, to 45% of their starting temperature, and then to 300 K in a few ps. VASP, in r²SCAN+rVV10 without spin, then relaxed each glass's atoms and volume at 0 K. Springs kept the hot anions from pairing. So fast a quench leaves more disorder than a real glass has, and the composition may really crystallise or unmix.", "cell": "Number 6 of 6. One cell's values scatter about the glass's.", "atoms_in_the_cell": {"Mg": 13, "O": 61, "Si": 21, "Sr": 6}, "structure": {"method": "A learned potential's quench, last relaxed in r²SCAN+rVV10 by our DFT code.", "cubic_cell_side_angstrom": 11.05, "positions_angstrom": {"Mg": [[7.77, 1.44, 8.54], [9.01, 8.27, 2.6], [5.45, 9.02, 1.07], [6.68, 4.26, 1.63], [6.09, 7.04, 10.04], [0.72, 4.52, 6.16], [10.1, 4.36, 8.74], [1.02, 6.93, 3.9], [4.38, 1.32, 0.52], [4.9, 6.61, 3.59], [10.63, 6.93, 6.82], [1.81, 2.11, 10.02], [9.17, 2.03, 0.07]], "O": [[7.86, 2.13, 6.68], [10.93, 6.01, 5.2], [5.11, 2.97, 1.21], [10.11, 3.57, 6.82], [0.3, 0.07, 2.12], [3.75, 2.1, 9.71], [5.0, 10.16, 7.5], [8.91, 7.51, 7.66], [1.06, 5.12, 3.0], [2.42, 1.24, 0.81], [9.57, 1.09, 9.18], [2.34, 4.02, 7.27], [10.24, 0.96, 6.57], [5.6, 11.01, 1.29], [9.32, 6.5, 1.66], [7.98, 5.03, 8.32], [5.89, 0.9, 9.15], [0.83, 2.63, 2.47], [4.41, 7.16, 0.01], [0.44, 8.57, 6.52], [0.07, 1.95, 0.18], [8.76, 3.07, 1.84], [2.4, 9.83, 2.93], [6.98, 6.57, 3.47], [7.92, 7.42, 10.56], [5.91, 9.28, 9.95], [1.35, 3.21, 4.9], [8.14, 3.02, 9.8], [1.32, 9.33, 0.56], [10.87, 10.18, 8.33], [7.79, 6.0, 5.89], [7.65, 0.84, 2.97], [9.7, 5.32, 10.39], [6.57, 5.07, 10.69], [0.06, 8.51, 2.82], [1.44, 8.37, 9.13], [7.62, 9.43, 1.74], [1.06, 3.91, 9.64], [4.58, 1.97, 7.05], [8.05, 0.53, 0.36], [10.41, 7.86, 10.72], [3.1, 4.74, 0.65], [1.71, 6.77, 0.16], [1.12, 1.38, 8.37], [4.94, 5.82, 5.58], [8.68, 8.21, 4.56], [6.23, 8.06, 5.67], [4.8, 8.57, 2.87], [3.91, 7.87, 7.01], [5.87, 3.49, 8.62], [9.29, 2.42, 4.46], [3.03, 5.71, 9.25], [2.89, 7.44, 4.08], [3.77, 9.78, 5.13], [3.21, 3.51, 3.03], [6.2, 6.79, 7.89], [0.5, 5.68, 7.97], [2.41, 10.07, 7.36], [7.05, 3.46, 3.62], [5.06, 5.25, 2.29], [7.56, 10.4, 8.15]], "Si": [[1.07, 9.24, 7.81], [5.21, 7.05, 6.53], [3.79, 9.47, 6.72], [1.64, 3.68, 3.42], [7.21, 11.01, 1.61], [0.95, 1.4, 1.42], [3.48, 8.91, 3.73], [9.34, 2.33, 6.12], [0.99, 9.64, 2.15], [6.04, 10.32, 8.73], [3.2, 6.13, 10.82], [4.89, 2.14, 8.6], [0.96, 8.09, 10.65], [7.1, 4.18, 9.49], [7.79, 6.4, 7.49], [9.23, 6.67, 0.04], [7.4, 7.28, 4.81], [1.83, 4.84, 8.54], [4.1, 4.09, 1.79], [10.74, 0.77, 8.18], [8.16, 2.37, 3.19]], "Sr": [[8.78, 9.67, 10.16], [9.04, 9.74, 6.34], [0.35, 4.55, 0.79], [9.29, 5.1, 3.75], [2.37, 1.68, 6.38], [5.94, 3.59, 5.81]]}}, "density": {"method": "The volume that VASP's r²SCAN+rVV10 gave after the learned potential's quench.", "known_error": "It was 4% from the measured density (root mean square) in 45 oxide glasses and dense films.", "g_per_cm3": 2.96}, "thermal_conductivity": {"method": "Calculated by the harmonic theory of Allen and Feldman, in r²SCAN+rVV10 without spin, by our plane-wave PAW DFT code. That relaxed the cell's atoms again at its volume, to 0.003 eV/Å, and found its force constants by perturbation theory, at 500 eV and Γ. They were interpolated to 4×4×4 wavevectors, with the long-ranged forces of the Born charges. A mode's diffusivity sums its couplings to the others by the heat flux, and we gave that sum's delta function a Gaussian's standard deviation of 1.3 meV, which is four spacings of the lower half of the modes. The modes have Bose–Einstein statistics, and the structure is frozen at every temperature. Anharmonicity, the long free paths of sound waves, any electrons' heat and a film's interfaces are left out.", "known_error": "It usually reads low, and it failed its check on films. For about 55 bulk oxide glasses at room temperature, it gave a median 0.8 of the measured value, and 0.65 to 1.1 for eight in ten. About a quarter of those were measured as diffusivities, which we multiplied by our own heat capacities. For 19 oxide and nitride films the median was 0.8 too, but that range was 0.5 to 1.6, and it predicted the changes between one laboratory's films no better than assuming none. In–Zn and In–Ga–Zn oxides read 0.45 to 0.75, and no oxide of Hf or Zr could be checked. Other temperatures are nearly unchecked, and the cold values can be much lower still, as Si₃N₄'s was at 100 K.", "at_300_k_w_per_m_k": 0.853, "along_x_y_and_z_at_300_k_w_per_m_k": [0.838, 0.813, 0.908], "by_temperature_w_per_m_k": {"100 K": 0.433, "150 K": 0.603, "200 K": 0.717, "250 K": 0.796, "300 K": 0.853, "400 K": 0.927, "500 K": 0.972, "600 K": 1.0}}, "dielectric_response": {"method": "Perturbation theory in r²SCAN+rVV10 by our DFT code, on a shifted 2×2×2 mesh, with the ions' part from the harmonic modes at Γ. One soft mode can dominate that part in a cell.", "known_error": "These weren't themselves checked against measurements. In 356 oxide cells both constants were a median 2% above those of a method in VASP, whose static constant erred by about 25% against measured oxides. That one was 1.6 to 1.8 times too high for five of nine films with much La or Zr, and only 0.4 to 0.6 of the four highest measured constants, those of Nb₂O₅, SrTa₂O₆, LaLuO₃ and a bismuth borate.", "electronic_dielectric_constant": 2.52, "static_dielectric_constant": 6.88, "mean_born_charges_e": {"Mg": 2.0, "O": -1.71, "Si": 3.03, "Sr": 2.4}}, "run_times": ["r²SCAN+rVV10 relaxation, perturbation theory with a field and Allen–Feldman sums in our DFT code (101 atoms): 521 s on 16 vCPUs (AMD EPYC)."]}